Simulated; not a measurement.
{"formula": "Rh6ZnAl5", "space_group": "Cmmm", "property": "orbital make-up of the electronic states", "method": {"name": "r²SCAN, with Löwdin's projections of the states", "program": "our DFT code", "known_error": "In our tests on 61 crystals, our DFT code and VASP agreed within 0.05 eV on a centre and 1 point on a share nine times in ten, but another choice of orbitals often changes a share by 10 to 60% of itself, and typically moves a centre by 0.1 eV, or by 0.3 for an early metal's d and 0.7 for a metal's p."}, "notes": ["Our DFT code projects the states on free atoms' orbitals, made orthogonal by Löwdin's method, and our own script averages over energy, so counts and shares are approximate.", "A shell's centre is the mean energy of the middle 80% of its filled states, over all its element's atoms, and its marks are the means around their 10% and 90% points. Its count includes its share of the bonds, so a formally empty shell has one too.", "In our tests against measurement (in arXiv:1505.05245 and arXiv:2007.11150), r²SCAN put the d states of Zn and Cd 1.6 to 3.2 eV too high.", "Energies are from the Fermi level, and states are counted down to −12 eV, or −17 for Zn 3d and Al 3p. A shell may have gaps between its marks, so its centre is a mean and needn't be a level. Weight in a distant band can pull a mark far out, and the centre too.", "Densities of states are of both spins, and are converged to about 5%, except beside narrow peaks and in dips. Those at the Fermi level are averaged over about 0.1 eV, so beside a steep edge they take in its tail.", "The rest of the states lies in shells that aren't named, such as most elements' outer s, or in no orbital, as between the atoms. Most metals' empty p shells aren't projected on, so their neighbours' counts and shares take in part of that weight."], "structure": {"cell": {"a": 4.209, "b": 12.629, "c": 5.954}, "sites": [["Rh", "4k", 0, 0, 0.2536], ["Rh", "8n", 0, 0.3319, 0.251], ["Zn", "2b", 0.5, 0, 0], ["Al", "2c", 0.5, 0, 0.5], ["Al", "4i", 0, 0.1652, 0], ["Al", "4j", 0, 0.1669, 0.5]], "relaxed_in": "r²SCAN", "starting_structure": "a calculated one from the Alexandria database"}, "values": {"filled_shells": {"Rh 4d": {"electrons_per_atom": 8.5, "centre_eV": -3.2, "lower_mark_eV": -5.7, "upper_mark_eV": -1.6}, "Zn 3d": {"electrons_per_atom": 10.0, "centre_eV": -7.47, "lower_mark_eV": -7.8, "upper_mark_eV": -6.2}, "Al 3p": {"electrons_per_atom": 2.1, "centre_eV": -4.56, "lower_mark_eV": -7.9, "upper_mark_eV": -1.6}}, "states_at_the_fermi_level_per_eV_per_atom": 0.14, "mean_states_per_eV_per_atom_in_ranges_from_the_fermi_level": {"−1.5 to 0 eV": 0.3, "−0.3 to 0 eV": 0.15, "0 to 0.3 eV": 0.15, "0 to 1.5 eV": 0.37}, "shares_at_the_fermi_level_percent": {"Rh 4d": 61, "Al 3p": 26, "the rest": 13}, "states_at_the_fermi_level_per_eV_per_atom_of_its_element": {"Rh 4d": 0.17, "Zn 3d": 0.007, "Al 3p": 0.088}}, "ground_state": {"method": "r²SCAN", "program": "our DFT code", "energy_above_hull_meV_per_atom": 0, "magnetic_order": "none"}, "notes_on_the_results": {"notes": ["Within 1.5 eV of the Fermi level the density of states, per eV and atom and averaged over about 0.1 eV, is highest (0.94) at the lower end of that range. Within 1.5 eV of the Fermi level it is lowest (0.14) at −0.05 eV."]}, "run_times": {"this_property": ["Our DFT code, r²SCAN single point with density of states (12 atoms, 486 k-points, 3,179-point k-mesh for the density of states): 46 s on 16 vCPUs (AMD EPYC)."]}}